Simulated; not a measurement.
{"material": "amorphous SiO₂/largely crystalline HfO₂ with an oxide layer of 50% La and 50% Na, at 10.9×10¹⁴ cations/cm²", "family": "thinner and thicker dipole layers between amorphous silica and largely crystalline hafnia", "design": {"dopant": "Na", "codopant": "La", "share": 50, "cations": 12}, "added_cations_1e14_per_cm2": {"La": 5.44, "Na": 5.44}, "method": "Learned potentials made this structure. NEP89 quenched the two films, and PET-MAD relaxed them, and then, with every mass set to 25 u, melted the middle of the stack at 5000 K, held it at 3200 K for 4.5 ps, cooled it to 1400 K in 9 ps and then to 100 K, and relaxed it. r²SCAN at 500 eV (PAW, Γ point, dipole correction) then relaxed it for up to 12 steps, towards 0.12 eV/Å. Atoms tagged 0 stayed where the potentials put them, and those tagged 2 moved as one body. The undoped stacks' and crystalline oxides' values were calculated beforehand in the DFT code, with the same PAW files. A threshold shift is the vacuum step of a blank, which is the same stack with a layer of HfO₂, less this stack's. The blank's layer has as many cations as this one. What HSE06 adds to the blank is taken from a blank with eight. No cell was tested for whether bonds still join the silica to the hafnia.", "check_against_measurements": "At this dose the method failed its check. With La, Al and Y, mean shifts from the blank were 0.37 V off, where predicting no shift gives 0.29, though the three came out in the measured order. From the stack with no layer, which wasn't the check's zero, they were 0.20 V off. The measured values were interpolated or scaled from other doses, and the other elements and quantities are unchecked at this one. Measured with La alone, in other stacks: −55 mV for each 10¹⁴/cm² (Suarez-Segovia et al., IEEE Electron Device Letters), and −0.35 V from a cap of unknown dose (Sato et al., VLSI Symposium 2008). No measured shift was compared for Na.", "limits": "There is no silicon channel, gate metal or fixed charge, and the layer was put at the interface by hand. The potentials have no explicit long-range electrostatics. PET-MAD's energies favour large dipoles more than r²SCAN's do, so it probably exaggerates differences between layers. The slab's free faces can set its gap. The melt's height is fixed by an assumed volume for each oxide, which the added thickness mostly repeats.", "note": "This is one small glass. Its step scatters from glass to glass by 0.6 to 1.2 V, depending on the layer, so only the mean of many is a prediction. A state's shares are as the DFT code divides it among the atoms, and another division would give other shares.", "zero_of_the_shifts": "The blank only adds HfO₂ to HfO₂, which should shift nothing, yet its vacuum step lies 0.41 ± 0.05 V from that of the stack with no layer, for an unknown cause. So the zero of these shifts is unsure by about that much, and those from the blank were mostly more negative than the measured ones.", "threshold_shift_of_all_cells_V": {"mean": -1.613, "standard_error": 0.081, "cells": 126, "mean_from_the_stack_with_no_layer": -1.198}, "r2SCAN": {"vacuum_step_hafnia_less_silica_eV": -0.654, "slab_gap_eV": 3.802, "highest_filled_state_shares": {"O": 0.94, "Si": 0.02, "Hf": 0.0, "La": 0.01, "Na": 0.03}, "lowest_empty_state_shares": {"O": 0.51, "Si": 0.02, "Hf": 0.19, "La": 0.21, "Na": 0.07}, "threshold_shift_V": -1.293, "largest_force_left_eV_per_angstrom": 0.956, "dopants": {"La": {"effective_coordination_number": 5.27, "oxygen_bond_angstrom": 2.428, "share_of_its_oxygens_on_Si": 0.26, "share_of_its_oxygens_on_Hf": 0.78}, "Na": {"effective_coordination_number": 4.06, "oxygen_bond_angstrom": 2.381, "share_of_its_oxygens_on_Si": 0.83, "share_of_its_oxygens_on_Hf": 0.28}}, "Si_O_Si_bridges": 42, "oxygens_on_one_Si": 12, "O_O_bonds": 0}, "structure_from_the_learned_potentials": {"cell_angstrom": [10.5, 10.5, 30.0], "elements": "O O O O O Si O Si O O O O Si O Si O Si O Si O O O O Si O Si Si Si O Si O O O Si O Si Si O Si Si O O Si O O Si O Si O O O O O O O Si Si O O O O Si O O O O O O Si O O Si O O O O Hf O Hf Hf Hf Hf O O O O O O O Hf O O O O O O Hf O Hf Hf O O O O O O Hf O O O O Hf O Hf O O O Hf O Hf O O O O Hf O O O O O Hf Hf Hf O O Hf Hf O O Hf O Hf Hf Hf O O La Na O O O O O Na La O Na O La O Na O O Na La La Na La", "tags": "111010001010100110011111111010010001111111010010001100111010000001000010112111222221212221211121221211112122112121212222221122122212111112112112111111111111111111111111", "positions_angstrom": [[3.903, 2.046, 10.088], [2.667, 7.604, 9.868], [6.755, 8.05, 12.148], [7.817, 4.798, 8.081], [5.987, 2.478, 13.922], [1.522, 1.25, 6.33], [5.402, 3.393, 7.824], [4.64, 0.647, 6.461], [0.142, 9.523, 10.517], [2.52, 8.545, 5.51], [4.218, 4.546, 9.894], [1.077, 5.396, 6.81], [4.349, 0.556, 9.58], [9.558, 6.74, 8.042], [8.636, 4.002, 6.924], [9.315, 1.042, 9.293], [0.354, 4.291, 10.703], [3.071, 0.876, 6.216], [10.462, 2.067, 8.683], [1.583, 5.324, 10.624], [0.185, 3.837, 12.247], [7.616, 6.73, 9.899], [3.547, 3.519, 12.367], [6.645, 3.514, 12.828], [10.172, 1.615, 13.663], [9.68, 3.151, 13.332], [0.118, 8.553, 11.839], [1.106, 8.886, 6.227], [6.427, 5.026, 13.268], [4.436, 5.568, 5.829], [0.708, 10.421, 5.767], [3.211, 10.296, 13.825], [4.964, 9.688, 5.827], [10.241, 6.297, 6.622], [1.336, 2.779, 5.724], [9.466, 0.158, 13.364], [2.366, 6.645, 11.147], [8.08, 9.25, 10.009], [4.342, 3.323, 11.012], [9.221, 10.325, 10.378], [0.62, 2.906, 9.891], [1.315, 7.533, 12.041], [2.011, 4.146, 6.357], [9.537, 4.982, 10.062], [1.316, 8.785, 7.854], [4.153, 4.334, 8.308], [0.174, 9.559, 13.106], [5.995, 3.208, 6.299], [0.04, 7.7, 5.844], [4.352, 5.691, 7.449], [8.22, 3.12, 12.669], [8.535, 10.035, 14.482], [7.597, 3.036, 6.194], [9.241, 5.176, 5.955], [2.967, 10.192, 9.442], [3.103, 10.421, 15.439], [7.828, 7.933, 10.997], [9.753, 3.099, 7.665], [9.836, 3.992, 14.68], [5.626, 4.54, 5.435], [3.855, 8.33, 7.749], [4.02, 8.399, 6.119], [4.667, 7.1, 5.383], [5.421, 1.825, 5.695], [1.115, 1.322, 7.875], [5.385, 10.444, 10.589], [2.792, 3.655, 7.71], [5.012, 0.698, 8.045], [2.661, 8.774, 8.771], [3.067, 4.83, 5.315], [5.968, 3.148, 11.347], [8.626, 5.834, 9.01], [0.781, 4.422, 17.115], [7.942, 1.698, 16.404], [2.159, 2.142, 24.684], [5.562, 5.842, 21.099], [3.748, 3.976, 20.639], [4.308, 10.378, 18.658], [7.408, 8.54, 24.257], [2.157, 5.954, 23.162], [0.408, 8.541, 24.26], [0.409, 3.29, 24.259], [7.409, 7.067, 22.869], [5.826, 8.46, 20.112], [0.408, 9.792, 22.675], [4.073, 5.058, 18.949], [0.409, 1.818, 22.869], [5.659, 7.395, 24.683], [0.409, 4.541, 22.677], [5.522, 9.212, 17.56], [9.156, 9.834, 24.63], [4.614, 9.912, 15.994], [2.426, 5.769, 21.081], [1.87, 0.542, 20.947], [9.157, 2.142, 24.683], [10.474, 1.378, 18.4], [3.909, 8.54, 24.26], [7.407, 1.817, 22.869], [5.59, 5.555, 17.243], [5.658, 5.953, 23.161], [6.912, 5.678, 18.789], [4.615, 7.404, 17.965], [6.998, 0.083, 18.694], [9.108, 5.816, 21.086], [2.158, 7.393, 24.685], [9.179, 0.662, 21.034], [5.657, 0.704, 23.159], [9.158, 7.393, 24.684], [5.694, 0.511, 21.027], [1.954, 9.494, 16.097], [3.906, 4.54, 22.678], [7.317, 4.633, 20.404], [7.408, 9.791, 22.673], [0.479, 5.091, 20.452], [3.906, 9.79, 22.676], [7.425, 3.019, 19.092], [2.156, 9.835, 24.633], [2.157, 0.705, 23.16], [0.408, 7.068, 22.87], [9.158, 0.705, 23.158], [5.658, 2.144, 24.684], [5.657, 4.585, 24.635], [7.252, 8.758, 16.634], [5.704, 3.344, 20.784], [7.408, 3.289, 24.26], [3.908, 1.818, 22.87], [3.812, 2.099, 19.757], [3.908, 7.066, 22.873], [7.406, 4.54, 22.676], [2.155, 4.584, 24.636], [5.853, 1.811, 19.337], [9.158, 5.954, 23.16], [6.248, 2.67, 15.928], [2.086, 6.169, 14.929], [8.966, 8.867, 19.531], [4.371, 7.039, 19.976], [3.734, 10.356, 20.485], [9.158, 4.583, 24.633], [9.686, 3.568, 19.968], [7.435, 9.651, 20.448], [5.658, 9.835, 24.632], [0.21, 1.814, 20.269], [0.378, 5.499, 15.519], [3.908, 3.289, 24.26], [1.715, 3.388, 20.208], [3.657, 6.517, 12.037], [0.48, 8.502, 20.491], [2.251, 1.782, 13.339], [8.815, 0.392, 11.851], [5.203, 2.096, 17.478], [2.958, 8.486, 20.236], [5.633, 6.63, 15.56], [2.859, 1.527, 15.773], [6.886, 1.787, 9.677], [2.857, 2.886, 17.495], [9.258, 7.678, 11.796], [2.364, 7.639, 17.197], [0.64, 6.629, 19.268], [9.123, 3.386, 17.543], [9.539, 6.902, 15.531], [5.244, 0.261, 12.924], [7.123, 4.337, 16.446], [4.467, 4.19, 16.185], [1.952, 8.365, 14.125], [8.934, 10.139, 17.032], [4.156, 5.322, 14.011], [4.878, 8.173, 10.989], [7.524, 7.492, 14.561]]}, "structure_after_r2SCAN": {"cell_angstrom": [10.5, 10.5, 30.0], "elements": "O O O O O Si O Si O O O O Si O Si O Si O Si O O O O Si O Si Si Si O Si O O O Si O Si Si O Si Si O O Si O O Si O Si O O O O O O O Si Si O O O O Si O O O O O O Si O O Si O O O O Hf O Hf Hf Hf Hf O O O O O O O Hf O O O O O O Hf O Hf Hf O O O O O O Hf O O O O Hf O Hf O O O Hf O Hf O O O O Hf O O O O O Hf Hf Hf O O Hf Hf O O Hf O Hf Hf Hf O O La Na O O O O O Na La O Na O La O Na O O Na La La Na La", "tags": "111010001010100110011111111010010001111111010010001100111010000001000010112111222221212221211121221211112122112121212222221122122212111112112112111111111111111111111111", "positions_angstrom": [[3.858, 2.071, 10.018], [2.511, 7.593, 9.818], [6.592, 8.162, 12.077], [7.817, 4.798, 8.081], [6.076, 2.48, 13.647], [1.522, 1.25, 6.33], [5.402, 3.393, 7.824], [4.64, 0.647, 6.461], [0.095, 9.362, 10.432], [2.52, 8.545, 5.51], [4.221, 4.592, 9.872], [1.077, 5.396, 6.81], [4.389, 0.584, 9.581], [9.558, 6.74, 8.042], [8.636, 4.002, 6.924], [9.347, 0.979, 9.231], [0.393, 4.304, 10.679], [3.071, 0.876, 6.216], [10.462, 2.067, 8.683], [1.678, 5.252, 10.566], [0.245, 3.898, 12.242], [7.602, 6.707, 9.902], [3.609, 3.531, 12.276], [6.738, 3.552, 12.607], [10.214, 1.59, 13.512], [9.673, 3.108, 13.182], [0.033, 8.462, 11.802], [1.106, 8.886, 6.227], [6.572, 5.066, 13.058], [4.436, 5.568, 5.829], [0.708, 10.421, 5.767], [3.649, 10.165, 13.434], [4.964, 9.688, 5.827], [10.241, 6.297, 6.622], [1.336, 2.779, 5.724], [9.519, 0.128, 13.241], [2.33, 6.642, 11.099], [8.014, 9.233, 9.918], [4.382, 3.329, 10.916], [9.224, 10.23, 10.27], [0.584, 2.881, 9.916], [1.137, 7.349, 11.989], [2.011, 4.146, 6.357], [9.586, 5.019, 10.053], [1.316, 8.785, 7.854], [4.153, 4.334, 8.308], [0.253, 9.541, 13.009], [5.995, 3.208, 6.299], [0.04, 7.7, 5.844], [4.352, 5.691, 7.449], [8.289, 3.066, 12.362], [8.546, 10.011, 14.324], [7.597, 3.036, 6.194], [9.241, 5.176, 5.955], [3.036, 10.149, 9.506], [3.652, 10.429, 15.043], [7.681, 7.964, 10.949], [9.753, 3.099, 7.665], [9.668, 3.937, 14.539], [5.626, 4.54, 5.435], [3.855, 8.33, 7.749], [4.02, 8.399, 6.119], [4.667, 7.1, 5.383], [5.421, 1.825, 5.695], [1.115, 1.322, 7.875], [5.468, 10.59, 10.606], [2.792, 3.655, 7.71], [5.012, 0.698, 8.045], [2.661, 8.774, 8.771], [3.067, 4.83, 5.315], [6.017, 3.204, 11.15], [8.626, 5.834, 9.01], [0.764, 4.408, 16.806], [7.862, 1.699, 16.174], [2.069, 2.205, 24.356], [5.497, 5.902, 20.769], [3.649, 4.009, 20.338], [4.233, 10.424, 18.31], [7.319, 8.603, 23.929], [2.067, 6.017, 22.834], [0.318, 8.604, 23.932], [0.319, 3.353, 23.931], [7.319, 7.13, 22.541], [5.727, 8.494, 19.836], [0.318, 9.855, 22.347], [3.995, 5.073, 18.647], [0.319, 1.882, 22.542], [5.569, 7.458, 24.355], [0.319, 4.604, 22.349], [5.415, 9.25, 17.208], [9.066, 9.897, 24.302], [5.267, 10.472, 15.532], [2.358, 5.851, 20.745], [1.761, 0.578, 20.608], [9.067, 2.205, 24.355], [10.461, 1.401, 18.076], [3.819, 8.603, 23.932], [7.317, 1.88, 22.541], [5.48, 5.499, 16.989], [5.568, 6.016, 22.833], [6.896, 5.621, 18.447], [4.579, 7.398, 17.694], [6.857, 0.083, 18.385], [9.04, 5.877, 20.757], [2.068, 7.456, 24.358], [9.085, 0.743, 20.705], [5.567, 0.767, 22.831], [9.068, 7.456, 24.357], [5.615, 0.538, 20.719], [2.986, 9.204, 15.899], [3.816, 4.603, 22.35], [7.252, 4.656, 20.104], [7.318, 9.854, 22.345], [0.402, 5.16, 20.103], [3.816, 9.853, 22.348], [7.388, 2.991, 18.868], [2.066, 9.898, 24.306], [2.067, 0.768, 22.832], [0.318, 7.131, 22.542], [9.068, 0.768, 22.83], [5.568, 2.207, 24.356], [5.567, 4.648, 24.308], [7.178, 8.646, 16.463], [5.606, 3.403, 20.491], [7.318, 3.352, 23.932], [3.818, 1.881, 22.542], [3.71, 2.113, 19.506], [3.818, 7.129, 22.545], [7.316, 4.604, 22.348], [2.065, 4.648, 24.308], [5.771, 1.863, 19.093], [9.068, 6.017, 22.832], [6.132, 2.524, 15.684], [2.116, 6.162, 14.71], [8.879, 8.966, 19.211], [4.265, 7.072, 19.677], [3.641, 10.42, 20.141], [9.068, 4.646, 24.305], [9.631, 3.639, 19.602], [7.309, 9.665, 20.154], [5.569, 9.898, 24.305], [0.124, 1.876, 19.947], [0.4, 5.44, 15.181], [3.818, 3.352, 23.933], [1.627, 3.44, 19.953], [3.614, 6.724, 12.007], [0.426, 8.59, 20.167], [2.563, 1.687, 13.057], [8.845, 0.324, 11.742], [5.063, 2.24, 17.307], [2.865, 8.556, 19.887], [5.558, 6.613, 15.321], [3.004, 1.421, 15.347], [7.015, 1.653, 9.84], [2.754, 2.784, 17.169], [9.085, 7.752, 11.854], [2.33, 7.372, 16.996], [0.59, 6.709, 18.922], [8.989, 3.484, 17.22], [9.604, 6.856, 15.264], [5.984, 0.15, 12.968], [6.954, 4.243, 16.131], [4.312, 4.177, 15.898], [2.166, 8.318, 13.95], [8.765, 10.174, 16.888], [4.175, 5.326, 13.802], [4.476, 8.812, 11.694], [7.514, 7.403, 14.387]]}, "run_times": ["melt and quench of 2 cells with the learned potential PET-MAD, 64 runs (168 atoms): 3,001 to 10,819 s each on 4 vCPUs (AMD EPYC, Intel Xeon).", "r²SCAN relaxation, 126 runs (168 atoms): 140 to 1,086 s each on 16 vCPUs (AMD EPYC, Intel Xeon).", "HSE06 single point, 4 runs (168 atoms): 629 to 934 s each on 16 vCPUs (AMD EPYC, Intel Xeon)."]}